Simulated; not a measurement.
{"formula": "Ca2MgZn3In4", "space_group": "P-4m2", "property": "Bader charges", "method": {"name": "r²SCAN, with Bader's analysis of the density", "program": "our DFT code", "known_error": "In our tests on over 100 crystals, our DFT code's and VASP's mean charges of an element differed by 0.01 e in the median, and by about 0.3 e at most, in perchlorates, where our DFT code's match a calculation with all the electrons."}, "notes": ["Sites are numbered by element in the order of the structure's list, and are given only where an element's atoms differ by 0.05 e or more.", "A Bader charge is not an oxidation state: in a salt it's usually smaller, and in an alloy it also counts how the atoms share the space.", "Our own script averages the atoms' charges, and gives any maximum of the density on a bond between two like atoms of a non-metal or metalloid to those atoms.", "Electrons between the atoms, as in an electride, count as an atom's unless the density has a maximum there."], "values": {"mean_charges_e": {"Ca": 1.4, "Mg": 1.46, "Zn": -0.47, "In": -0.71}, "charges_of_unlike_sites_e": {"Zn1": -0.43, "Zn2": -0.49, "In1": -0.22, "In2": -0.23, "In3": -1.2}, "mean_basin_volumes_Å3": {"Ca": 15.9, "Mg": 7.8, "Zn": 22.7, "In": 31.3}}, "structure": {"cell": {"a": 4.362, "c": 12.234}, "sites": [["Ca", "2g", 0, 0.5, 0.2612], ["Mg", "1a", 0, 0, 0], ["Zn", "1b", 0.5, 0.5, 0], ["Zn", "2g", 0, 0.5, 0.6411], ["In", "1c", 0.5, 0.5, 0.5], ["In", "1d", 0, 0, 0.5], ["In", "2g", 0, 0.5, 0.8536]], "relaxed_in": "r²SCAN", "starting_structure": "a calculated one from the Alexandria database"}, "ground_state": {"method": "r²SCAN", "program": "our DFT code", "energy_above_hull_meV_per_atom": 88, "magnetic_order": "none"}, "run_times": {"this_property": ["Our DFT code, r²SCAN single point with Bader charges (10 atoms, 384 k-points): 60 s on 4 vCPUs (Intel Xeon)."]}}